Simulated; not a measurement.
{"step": "I2* → 2 I*", "face": "Ti₅Si₃(0001)", "about": "Part of a network of reactions for the thermal atomic layer deposition of Ti5Si3 on itself. The slab was cut from the crystal at rev-vdW-DF2's lattice (a = 7.444, c = 5.105 Å), and is 7.7 Å thick, with its lowest 53% of atoms held and Si and Ti outermost. In rev-vdW-DF2 it had the lowest surface energy of 13 endings of 3 low-index faces that aren't polar, each in its smallest cell, at chemical potentials midway between those of the film's equilibria with its two neighbouring solids. It's a magnet in rev-vdW-DF2, with up to 0.3 μB on an atom, and the learned potentials that proposed its structures take no spin. In rev-vdW-DF2's tests of this slab with Cl, CO and an adatom, a finer k-mesh than the energies' moved an energy of adsorption by up to 0.005 eV (0.2%), and more held layers by 0.08 eV (3.8%), where the percentages are of those energies' mean size. The moments lie in the slab's held underside, and the calculated crystal has none. They vary by a few μB a cell with the method and the k-mesh, at little cost in energy. r²SCAN+rVV10 would make the clean slab a stronger magnet, and 10 meV an atom lower than without spin, but that state isn't used.", "method": "Plane-wave PAW DFT in our DFT code. rev-vdW-DF2 made the structures and vibrations, from starts that learned potentials proposed, and r²SCAN+rVV10, optB88-vdW and RPBE are single points on those structures. optB88-vdW is close kin to rev-vdW-DF2, so their agreement shows little, and RPBE has no dispersion, so it binds large fragments too weakly. A star marks what is adsorbed. Each fragment is alone in its cell on a clean face, where a film that grows is crowded and rough. Energies are electronic, with no zero-point energy unless they say so. The slab is Ti54Si36, with its lowest 48 atoms held, in a cell of 1.44 nm² by 27.5 Å, with a dipole correction. Its k-mesh is 2×2 shifted for structures and 3×3 shifted for energies, which are extrapolated from a Gaussian smearing of 0.2 eV. Each energy had a search for lower electronic states. rev-vdW-DF2's also tested for a magnet, and the other methods have spin only where it found one. Wavenumbers are with the slab held still, so by the reduced mass the stretch of a bond to one of its atoms is too low, by up to about half where that atom is much the lighter. Reactants and products are each at their lowest found, and apart, from runs that aren't among those timed here. Free molecules and solids were relaxed in rev-vdW-DF2 too, in cells and meshes of their own, and each method has one cutoff for them and the slab. Atoms count as bonded within 1.22 times the sum of their covalent radii plus 0.1 Å, and hollows of different stacking aren't told apart.", "search": "The learned potential PET-MAD began 18 scans and 40 guesses with the bonds half made, and refined the lowest, which it also tried at 24 other places. Another learned potential climbed from 32 copies of the lowest tops. DFT tried 1 of the lowest paths, and a lower one may exist. Moves between sites and conformers are taken to be faster than the step. One calculator jumped between all these structures, which is the likely cause of any warning on its trajectory's energy.", "known_errors": ["Against 15 barriers of small molecules on Ru, Rh, Ir and NiAl, derived from measurements (three are those of functionals that match molecular beams, one of them RPBE), the mean absolute error was 0.41 eV (46% of the mean size) in rev-vdW-DF2, 0.50 (55%) in r²SCAN+rVV10, 0.35 (39%) in optB88-vdW and 0.16 (18%) in RPBE. On average rev-vdW-DF2 put the 7 from the gas 0.56 eV (77%) too low, the 5 splittings on the surface 0.29 eV (31%) too low and the 3 recombinations 0.28 eV (22%) too high. In rev-vdW-DF2, 29 differences between them of over 0.2 eV (0.87 on average) were 58% off, and 86% had the right sign. So rev-vdW-DF2 missed our pass mark (0.2 eV and 25%, with differences under 50% off and 85% right in sign). RPBE met it. Trends between faces are barely tested. No measured case had a halogen, a precursor or a large ligand, or was on Mo or a silicide.", "A random 162 steps were searched again on PET-MAD alone, about three times as hard and from another seed. In rev-vdW-DF2 its top was over 0.1 eV lower (about 14% of a typical barrier) in 24, and that much higher in 11. Only 10 of the lower ones were converged saddles that lead to the products, and those were at most 0.5 eV lower.", "As a test of the program alone, VASP made r²SCAN+rVV10 single points on the same structures for 1099 steps of smaller fragments without spin. Its barriers differed from our DFT code's by a mean 0.004 eV (0.6% of their mean size), and by at most 0.03."], "outcome": "In DFT a rough band between a minimum of the reactants and one of the products showed no saddle above both, so the top is the highest minimum on it.", "top_above_the_free_molecule_eV": {"rev-vdW-DF2": -2.56, "r²SCAN+rVV10": -2.68, "optB88-vdW": -2.56, "RPBE": -1.94, "range": "0.74 eV, 30% of their mean size (0.12 eV without RPBE)", "signs": "agree"}, "rates": {"about": "By transition-state theory, at kT/h over the highest in free energy of the top and the two sides, with no tunnelling, diffusion or count of equivalent paths. Where two fragments meet, a constant is per site, and is to be multiplied by both coverages. The adsorbate's atoms vibrate harmonically on a rigid slab, with imaginary modes and those under 50 cm⁻¹ raised to that, which understates the entropy of what is loosely bound.", "°C": [200, 300, 400], "backward": {"rev-vdW-DF2_zero_point_change_to_the_top_eV": -0.01, "rev-vdW-DF2_prefactor_over_the_top_at_300_°C_per_s": "4.2e+13", "log10_rate_constant_per_s": {"rev-vdW-DF2": [-22.3, -16.0, -11.5], "r²SCAN+rVV10": [-24.9, -18.1, -13.3], "optB88-vdW": [-21.8, -15.5, -11.1], "RPBE": [-16.9, -11.5, -7.7], "range": [8.0, 6.6, 5.6], "range_without_RPBE": [3.1, 2.6, 2.2]}}}, "in_rev-vdW-DF2": {"apart": {"I*": "I to 3 Ti"}, "along_the_path": {"before": {"eV_against_the_top_on_the_structures_mesh": 0.0, "parting_I1–I2_Å": 3.29, "bonded": "I to 3 Ti"}, "top": {"eV_against_the_top_on_the_structures_mesh": 0.0, "parting_I1–I2_Å": 3.29, "bonded": "I to 3 Ti"}, "after": {"eV_against_the_top_on_the_structures_mesh": -1.63, "parting_I1–I2_Å": 3.66, "bonded": "I to 3 Ti; I to 1 Si and 1 Ti"}}, "at_the_top": {"bonds_to_the_slab_Å": {"I1–Ti(s)": [2.82, 2.83, 2.83]}, "own_bonds_Å": {"I1–I2": 3.29}, "bader_charge_e": -0.88, "bader_charges_e": {"I1": -0.51, "I2": -0.37}, "work_function_eV": {"clean": 4.54, "with_it": 5.92}, "d_band_centre_of_the_bonded_atoms_when_clean_eV": 0.95, "moment_of_the_cell_μB": {"clean": 2.07, "with_it": 3.29}, "largest_move_of_a_slab_atom_Å": 0.17, "wavenumbers_cm-1": "4i 3i 41 82 82 124", "structure_Å": "I1 0.00 0.00 1.99; I2 0.16 0.02 5.28; Ti(s) 0.00 -1.86 -0.14; Ti(s) -1.61 0.92 -0.15; Ti(s) 1.60 0.92 -0.14"}}, "notes": ["I2* has no energy, as it relaxed to 2 I*.", "No barrier was sought between the gas and its adsorbed state."], "doubts": ["Some of these results are doubtful; see the notes after them."], "notes_on_the_results": {"doubts": ["I* has no spin in r²SCAN+rVV10, which would make the slab a stronger magnet. Its energy includes rev-vdW-DF2's change with spin less the clean slab's, of -0.03 eV.", "I* had the program's warning on its electronic state: unconfirmed state.", "The top has no spin in r²SCAN+rVV10, which would make the slab a stronger magnet. Its energy includes rev-vdW-DF2's change with spin less the clean slab's, of -0.03 eV.", "The top had the program's warning on its electronic state: unconfirmed state."]}, "run_times": ["a search for a fragment's poses with the learned potential PET-MAD (92 atoms): 245 s on 16 vCPUs (Intel Xeon).", "a search for a step's saddles with the learned potential PET-MAD (92 atoms): 1,474 s on 16 vCPUs (Intel Xeon).", "rev-vdW-DF2 search for a saddle and its ends in our DFT code, with the learned potential PET-MAD choosing the steps (92 atoms): 3,990 s on 16 vCPUs (AMD EPYC).", "rev-vdW-DF2 relaxation of a slab in our DFT code (90 atoms): 360 s on 16 vCPUs (AMD EPYC).", "rev-vdW-DF2 single point on a slab in our DFT code, with a search for lower electronic states, 5 runs (90 to 92 atoms): 91 to 3,225 s each on 16 vCPUs (AMD EPYC).", "r²SCAN+rVV10 single point on a slab in our DFT code, with a search for lower electronic states, 2 runs (90 to 92 atoms): 168 to 234 s each on 16 vCPUs (AMD EPYC).", "optB88-vdW single point on a slab in our DFT code, with a search for lower electronic states, 2 runs (90 to 92 atoms): 830 to 2,312 s each on 16 vCPUs (AMD EPYC, Intel Xeon).", "RPBE single point on a slab in our DFT code, with a search for lower electronic states, 2 runs (90 to 92 atoms): 791 to 973 s each on 16 vCPUs (AMD EPYC, Intel Xeon).", "searches for saddles and their ends with a learned potential, and not DFT (92 atoms): 45 s on one shared H100.", "rev-vdW-DF2 force constants of an adsorbate by finite differences in our DFT code (92 atoms): 1,018 s on 16 vCPUs (Intel Xeon)."]}